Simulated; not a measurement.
{"material": "Pa-3 CoS₂(100) on Pnma ZrPtGe(100)", "family": "joints between two conductors", "design": {"substrate": "ZrPtGe", "film": "CoS2", "fit": 1}, "method": "Our DFT code. r²SCAN+rVV10 with PAW at 480 eV and a dipole correction, on two stoichiometric slabs that meet at one interface, in vacuum. Each slab is about 12 Å thick. The learned potential PET-MAD, with D3, thins the strained film, relaxes each slab's far face, and searches the placings of a few stored endings. It moves a magnetic metal, and some other magnets, only as a whole, and those thin as a usual metal does. For up to three pairs of endings, DFT then relaxes up to 6 Å on each side of the interface, with the rest of the film rigid, and the same atoms of each slab alone. The values are those of the pair with the highest work of separation less the cost of its two cuts, which is the potential's less what the bare slabs gain in DFT. The crystals were relaxed once beforehand in VASP's r²SCAN+rVV10, and PET-MAD ranked their faces.", "check_against_measurements": {"summary": "The works were compared with published values for 30 pairs. The 6 pairs of solid elements, whose values rest on estimated surface energies, were 0.27 J/m² off (root mean square), but the 24 of a metal on a carbide, nitride or boride, mostly measured as liquid drops and then raised by 28% (the median by which the solid metals' calculated surface energies exceed their liquids' measured surface tensions), were 1.3 J/m² too high on average, and their differences hardly beat predicting none (1.15 against 1.26 J/m²). The work functions of 41 faces, nearly all of elements, were 0.31 eV off, and 0.11 eV too low on average. Works between other compounds, and the distance, are unchecked. About a fifth of the library was added after this comparison: most of its magnets, ordered alloys and semimetals, every crystal of over 24 atoms, and those with Pr, Nd or a noble gas.", "properties": {"work of separation": {"bar": "missed, with an error in a change of 1.18 J/m², against a bar of 0.45 and 1.44 for predicting no change", "least_change_taken_as_resolved": "1.45 J/m²"}, "contact potential": {"bar": "missed, with an error in a change of 0.41 eV, against a bar of 0.30 and 0.82 for predicting no change", "least_change_taken_as_resolved": "0.45 eV"}}}, "no_result": "The electrons did not reach self-consistency.", "run_times": ["structure search with the learned potential PET-MAD and D3 (108 atoms): 192 s on 16 vCPUs (AMD EPYC).", "r²SCAN+rVV10 relaxation of a slab in our DFT code, 2 runs (48 to 108 atoms): 139 to 3,627 s each on 16 vCPUs (Intel Xeon).", "a step, with no result: 8,623 s on 16 vCPUs (Intel Xeon).", "r²SCAN+rVV10 relaxation of a slab in our DFT code, 3 runs (48 to 108 atoms): 136 to 1,142 s each on 16 vCPUs (Intel Xeon).", "r²SCAN+rVV10 single point of a slab in our DFT code, 3 runs (48 to 60 atoms): 62 to 171 s each on 16 vCPUs (Intel Xeon).", "r²SCAN+rVV10 single point of a slab in our DFT code (108 atoms): 201 s on 60 vCPUs (AMD EPYC)."]}